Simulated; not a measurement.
{"material": "amorphous SiO₂/largely crystalline HfO₂ with an oxide layer of 50% Al and 50% P", "family": "dipole layers between amorphous silica and largely crystalline hafnia", "design": {"dopant": "P", "codopant": "Al", "share": 50}, "added_cations_1e14_per_cm2": {"Al": 3.63, "P": 3.63}, "method": "Learned potentials made this structure. NEP89 quenched the two films, and PET-MAD relaxed them, and then, with every mass set to 25 u, melted the middle of the stack at 5000 K, held it at 3200 K for 4.5 ps, cooled it to 1400 K in 9 ps and then to 100 K, and relaxed it. r²SCAN at 500 eV (PAW, Γ point, dipole correction) then relaxed it for up to 12 steps, towards 0.12 eV/Å. Atoms tagged 0 stayed where the potentials put them, and those tagged 2 moved as one body. The undoped stacks' and crystalline oxides' values were calculated beforehand in the DFT code, with the same PAW files. A threshold shift is the vacuum step of a blank, which is the same stack with a layer of HfO₂, less this stack's. In trials with P alone, no chain of bonds joined the silica to the hafnia in 3 of 16 cells. The shift of such a cell is that of two separate faces with the oxide between them, and not of a bonded gate stack.", "check_against_measurements": "This method missed its check: for six elements, differences between mean shifts were 0.32 V off, where 0.25 was allowed and predicting no change gives 0.44. That supports a large change's direction, and not its size. The other quantities are unchecked. Measured with Al alone, in other stacks: +40 mV for each 10¹⁴/cm² (Suarez-Segovia et al., IEEE Electron Device Letters), and +0.12 V for 0.56 nm of its oxide (Zheng et al., IEEE Transactions on Electron Devices, 2022). No measured shift was compared for P.", "limits": "There is no silicon channel, gate metal or fixed charge, and the layer was put at the interface by hand. The potentials have no explicit long-range electrostatics. PET-MAD's energies favour large dipoles more than r²SCAN's do, so it probably exaggerates differences between layers. The slab's free faces can set its gap. The melt's height is fixed by an assumed volume for each oxide, which the added thickness mostly repeats.", "note": "This is one small glass. Its step scatters from glass to glass by 0.6 to 1.2 V, depending on the layer, so only the mean of many is a prediction. A state's shares are as the DFT code divides it among the atoms, and another division would give other shares.", "zero_of_the_shifts": "The blank only adds HfO₂ to HfO₂, which should shift nothing, yet its vacuum step lies 0.26 ± 0.05 V from that of the stack with no layer, for an unknown cause. So the zero of these shifts is unsure by about that much, and those from the blank were mostly more negative than the measured ones. This layer's mean shift is negative from the blank and positive from the stack with no layer, so the calculation doesn't show which way it moves a threshold.", "threshold_shift_of_all_cells_V": {"mean": -0.025, "standard_error": 0.11, "cells": 124, "mean_from_the_stack_with_no_layer": 0.246}, "r2SCAN": {"vacuum_step_hafnia_less_silica_eV": -1.312, "slab_gap_eV": 3.818, "highest_filled_state_shares": {"O": 0.94, "Si": 0.0, "Hf": 0.04, "Al": 0.0, "P": 0.01}, "lowest_empty_state_shares": {"O": 0.39, "Si": 0.0, "Hf": 0.61, "Al": 0.0, "P": 0.0}, "threshold_shift_V": -0.259, "largest_force_left_eV_per_angstrom": 0.115, "dopants": {"Al": {"effective_coordination_number": 4.18, "oxygen_bond_angstrom": 1.787, "share_of_its_oxygens_on_Si": 0.12, "share_of_its_oxygens_on_Hf": 0.44}, "P": {"effective_coordination_number": 3.97, "oxygen_bond_angstrom": 1.532, "share_of_its_oxygens_on_Si": 0.12, "share_of_its_oxygens_on_Hf": 0.44}}, "Si_O_Si_bridges": 44, "oxygens_on_one_Si": 8, "O_O_bonds": 0}, "structure_from_the_learned_potentials": {"cell_angstrom": [10.5, 10.5, 29.0], "elements": "O Si Si O O Si Si O O Si O O O O O O Si Si O O O O O Si O O O O O Si O O Si Si Si O O O O O Si O Si O O Si O Si O O O O O O Si Si Si O Si O Si O O O O O Si Si Si O O O O O O O Hf O O Hf Hf O Hf O Hf O O Hf O O O Hf O O Hf O Hf O O Hf O O O O Hf O O O Hf Hf O O O Hf O Hf O Hf O O O Hf O Hf O Hf O O O Hf O O Hf O O Hf O Hf O O O Hf O O O O O Al O Al O P P Al P O O O O O O P O O O O O Al", "tags": "011101101001001000001100111100000101100011010011010001100011010011011000122121121211212112122221111211222212211222212111211221121211122122112122111111111111111111111111", "positions_angstrom": [[3.617, 1.126, 7.166], [0.742, 0.446, 10.878], [8.817, 1.535, 11.721], [8.493, 1.06, 10.189], [2.63, 7.328, 5.34], [6.768, 7.473, 11.73], [4.691, 1.629, 13.451], [6.095, 4.151, 5.577], [6.785, 6.862, 13.27], [1.507, 3.139, 5.963], [9.418, 0.23, 5.794], [1.932, 8.058, 9.841], [2.141, 4.634, 5.724], [0.182, 6.115, 5.786], [6.317, 3.035, 9.932], [10.441, 2.784, 5.63], [6.279, 2.517, 5.767], [1.749, 6.162, 6.116], [7.219, 9.412, 6.645], [8.988, 1.961, 7.717], [4.764, 0.996, 11.877], [10.441, 1.482, 11.849], [2.459, 2.173, 5.066], [8.832, 9.543, 6.746], [7.835, 7.085, 10.577], [4.209, 9.489, 10.098], [6.954, 9.068, 11.99], [2.24, 0.167, 11.4], [9.32, 8.074, 6.35], [2.61, 7.685, 8.435], [4.846, 8.746, 6.107], [6.202, 2.205, 7.366], [6.778, 5.261, 6.567], [7.944, 9.567, 13.155], [9.443, 6.507, 6.722], [0.492, 1.072, 9.385], [8.084, 2.939, 11.952], [1.699, 2.822, 7.558], [9.465, 6.393, 8.353], [7.808, 2.2, 5.315], [0.693, 8.005, 10.85], [5.291, 7.296, 11.065], [3.26, 8.761, 5.883], [10.333, 6.669, 10.668], [5.09, 1.649, 5.05], [9.194, 1.832, 6.092], [3.302, 1.534, 9.633], [3.725, 0.425, 10.755], [9.324, 9.931, 8.245], [8.509, 4.666, 10.128], [3.969, 6.852, 8.749], [2.619, 8.9, 7.361], [6.53, 4.688, 8.067], [0.012, 9.474, 10.776], [7.29, 3.903, 10.914], [3.077, 2.262, 8.194], [6.088, 8.315, 7.013], [6.265, 6.781, 6.522], [8.996, 6.186, 9.89], [4.964, 3.257, 13.514], [3.602, 1.123, 5.536], [6.368, 4.886, 11.786], [8.343, 5.433, 6.223], [1.749, 6.509, 7.723], [8.26, 0.604, 12.912], [7.464, 9.213, 14.636], [5.746, 3.326, 8.444], [9.439, 0.916, 8.875], [4.832, 8.006, 9.7], [5.972, 8.356, 8.646], [3.092, 10.142, 5.033], [4.138, 3.494, 8.294], [4.342, 2.09, 19.487], [0.254, 7.852, 21.944], [0.303, 9.603, 23.898], [6.016, 0.231, 17.666], [1.669, 9.602, 22.423], [4.248, 5.979, 20.143], [9.571, 9.484, 19.298], [6.918, 2.595, 22.442], [0.276, 7.824, 19.827], [5.506, 0.85, 21.953], [6.837, 7.502, 15.408], [0.101, 5.925, 16.272], [9.509, 4.346, 23.534], [7.559, 7.92, 17.16], [8.361, 9.599, 23.964], [8.757, 4.803, 19.845], [1.933, 4.677, 17.468], [8.029, 4.345, 22.155], [7.742, 4.295, 18.109], [6.918, 6.096, 22.442], [3.104, 9.6, 23.958], [8.363, 6.099, 23.964], [1.668, 2.601, 22.421], [0.445, 9.333, 16.725], [5.144, 8.016, 19.857], [4.996, 4.671, 17.898], [9.47, 2.843, 19.57], [6.921, 9.597, 22.437], [1.424, 9.737, 20.344], [6.799, 9.32, 19.911], [5.548, 2.595, 23.914], [5.502, 4.344, 21.955], [1.667, 6.102, 22.423], [2.784, 7.852, 22.139], [4.115, 7.687, 18.281], [8.032, 7.847, 22.15], [9.508, 7.848, 23.533], [8.715, 2.418, 17.574], [6.842, 5.733, 20.253], [5.503, 7.841, 21.955], [8.362, 2.595, 23.967], [9.51, 0.848, 23.532], [5.548, 6.093, 23.914], [2.849, 0.705, 19.712], [0.252, 4.35, 21.942], [5.408, 4.338, 19.825], [6.68, 2.742, 20.362], [8.261, 0.592, 16.537], [0.305, 2.601, 23.899], [5.474, 5.137, 13.543], [3.166, 1.374, 13.818], [4.251, 4.349, 23.536], [5.547, 9.597, 23.905], [2.85, 6.182, 18.615], [1.692, 6.357, 20.305], [2.786, 0.849, 22.137], [8.061, 1.003, 19.09], [4.251, 7.848, 23.536], [4.354, 9.872, 20.071], [2.356, 0.09, 17.885], [10.155, 0.981, 19.943], [2.782, 4.354, 22.14], [0.304, 6.099, 23.9], [5.963, 0.878, 19.651], [0.257, 0.855, 21.942], [4.252, 0.848, 23.534], [1.483, 0.863, 15.747], [1.47, 2.054, 20.227], [8.034, 0.848, 22.147], [7.974, 9.675, 18.06], [3.105, 2.6, 23.95], [3.105, 6.102, 23.955], [4.975, 8.022, 15.599], [0.694, 10.023, 13.628], [0.086, 1.064, 17.858], [6.529, 0.994, 16.071], [6.382, 5.377, 15.413], [0.906, 7.547, 16.367], [10.217, 3.492, 16.693], [1.08, 0.182, 17.032], [3.634, 7.687, 14.897], [6.388, 4.34, 16.901], [0.237, 8.589, 13.487], [1.142, 7.876, 12.432], [6.866, 2.695, 16.478], [10.303, 5.095, 18.59], [0.229, 7.774, 14.725], [5.684, 0.942, 14.544], [1.287, 7.437, 18.114], [0.405, 4.773, 17.231], [9.291, 8.607, 12.931], [2.628, 7.175, 15.914], [3.112, 9.002, 14.305], [3.98, 6.55, 13.885], [9.254, 6.669, 20.14], [2.215, 0.088, 14.336]]}, "structure_after_r2SCAN": {"cell_angstrom": [10.5, 10.5, 29.0], "elements": "O Si Si O O Si Si O O Si O O O O O O Si Si O O O O O Si O O O O O Si O O Si Si Si O O O O O Si O Si O O Si O Si O O O O O O Si Si Si O Si O Si O O O O O Si Si Si O O O O O O O Hf O O Hf Hf O Hf O Hf O O Hf O O O Hf O O Hf O Hf O O Hf O O O O Hf O O O Hf Hf O O O Hf O Hf O Hf O O O Hf O Hf O Hf O O O Hf O O Hf O O Hf O Hf O O O Hf O O O O O Al O Al O P P Al P O O O O O O P O O O O O Al", "tags": "011101101001001000001100111100000101100011010011010001100011010011011000122121121211212112122221111211222212211222212111211221121211122122112122111111111111111111111111", "positions_angstrom": [[3.617, 1.126, 7.166], [0.697, 0.354, 10.889], [8.774, 1.407, 11.754], [8.465, 1.003, 10.196], [2.63, 7.328, 5.34], [6.729, 7.315, 11.726], [4.647, 1.424, 13.457], [6.095, 4.151, 5.577], [6.742, 6.678, 13.255], [1.507, 3.139, 5.963], [9.418, 0.23, 5.794], [1.904, 8.013, 9.837], [2.141, 4.634, 5.724], [0.182, 6.115, 5.786], [6.333, 2.959, 9.902], [10.441, 2.784, 5.63], [6.279, 2.517, 5.767], [1.749, 6.162, 6.116], [7.219, 9.412, 6.645], [8.988, 1.961, 7.717], [4.728, 0.885, 11.862], [10.392, 1.343, 11.901], [2.459, 2.173, 5.066], [8.832, 9.543, 6.746], [7.801, 6.951, 10.568], [4.176, 9.435, 10.074], [6.908, 8.907, 11.998], [2.205, 0.09, 11.372], [9.32, 8.074, 6.35], [2.61, 7.685, 8.435], [4.846, 8.746, 6.107], [6.202, 2.205, 7.366], [6.778, 5.261, 6.567], [7.893, 9.399, 13.165], [9.443, 6.507, 6.722], [0.462, 1.04, 9.42], [8.06, 2.826, 11.978], [1.699, 2.822, 7.558], [9.465, 6.393, 8.353], [7.808, 2.2, 5.315], [0.666, 7.916, 10.839], [5.262, 7.198, 11.033], [3.26, 8.761, 5.883], [10.319, 6.571, 10.655], [5.09, 1.649, 5.05], [9.194, 1.832, 6.092], [3.288, 1.508, 9.625], [3.685, 0.365, 10.726], [9.324, 9.931, 8.245], [8.531, 4.557, 10.126], [3.969, 6.852, 8.749], [2.619, 8.9, 7.361], [6.53, 4.688, 8.067], [-0.027, 9.381, 10.779], [7.305, 3.792, 10.91], [3.077, 2.262, 8.194], [6.088, 8.315, 7.013], [6.265, 6.781, 6.522], [8.987, 6.09, 9.878], [4.924, 3.052, 13.521], [3.602, 1.123, 5.536], [6.339, 4.752, 11.759], [8.343, 5.433, 6.223], [1.749, 6.509, 7.723], [8.2, 0.443, 12.912], [7.394, 9.002, 14.635], [5.746, 3.326, 8.444], [9.419, 0.908, 8.884], [4.837, 7.973, 9.695], [5.972, 8.356, 8.646], [3.092, 10.142, 5.033], [4.138, 3.494, 8.294], [4.286, 1.692, 19.444], [0.194, 7.452, 21.908], [0.243, 9.203, 23.862], [5.98, -0.107, 17.611], [1.609, 9.201, 22.387], [4.187, 5.574, 20.11], [9.528, 9.116, 19.273], [6.858, 2.195, 22.406], [0.245, 7.458, 19.786], [5.446, 0.45, 21.917], [6.779, 7.254, 15.365], [0.03, 5.58, 16.209], [9.45, 3.946, 23.498], [7.543, 7.58, 17.108], [8.302, 9.199, 23.928], [8.73, 4.447, 19.797], [1.891, 4.325, 17.348], [7.969, 3.944, 22.119], [7.714, 3.959, 18.064], [6.858, 5.696, 22.406], [3.044, 9.2, 23.922], [8.304, 5.699, 23.928], [1.609, 2.2, 22.385], [0.37, 8.99, 16.701], [5.089, 7.627, 19.821], [4.971, 4.298, 17.849], [9.42, 2.479, 19.537], [6.861, 9.197, 22.401], [1.381, 9.336, 20.323], [6.744, 8.935, 19.84], [5.488, 2.195, 23.878], [5.442, 3.944, 21.919], [1.608, 5.702, 22.387], [2.724, 7.452, 22.103], [4.046, 7.293, 18.254], [7.972, 7.447, 22.114], [9.448, 7.448, 23.497], [8.68, 2.078, 17.541], [6.797, 5.336, 20.226], [5.444, 7.44, 21.919], [8.302, 2.194, 23.931], [9.45, 0.448, 23.496], [5.488, 5.693, 23.878], [2.801, 0.315, 19.698], [0.192, 3.95, 21.906], [5.356, 3.953, 19.783], [6.619, 2.35, 20.323], [8.23, 0.266, 16.516], [0.245, 2.201, 23.863], [5.443, 4.917, 13.524], [3.125, 1.151, 13.832], [4.191, 3.949, 23.5], [5.487, 9.197, 23.869], [2.785, 5.786, 18.579], [1.641, 5.979, 20.262], [2.726, 0.449, 22.101], [8.018, 0.635, 19.065], [4.191, 7.448, 23.5], [4.301, 9.474, 20.046], [2.3, -0.343, 17.89], [10.079, 0.61, 19.922], [2.722, 3.953, 22.104], [0.244, 5.699, 23.864], [5.913, 0.496, 19.598], [0.197, 0.455, 21.906], [4.192, 0.448, 23.498], [1.48, 0.541, 15.786], [1.423, 1.666, 20.208], [7.975, 0.447, 22.111], [7.947, 9.326, 18.024], [3.045, 2.2, 23.914], [3.045, 5.702, 23.919], [4.912, 7.76, 15.583], [0.645, 9.808, 13.68], [0.052, 0.706, 17.861], [6.503, 0.672, 16.032], [6.362, 5.115, 15.378], [0.837, 7.204, 16.315], [10.171, 3.132, 16.608], [1.037, -0.181, 17.032], [3.583, 7.441, 14.848], [6.369, 4.02, 16.843], [0.179, 8.383, 13.488], [1.108, 7.735, 12.414], [6.847, 2.374, 16.43], [10.286, 4.694, 18.527], [0.146, 7.492, 14.675], [5.648, 0.694, 14.505], [1.23, 7.052, 18.06], [0.358, 4.412, 17.147], [9.239, 8.444, 12.918], [2.555, 6.914, 15.827], [3.086, 8.765, 14.254], [3.945, 6.318, 13.827], [9.218, 6.303, 20.085], [2.195, -0.156, 14.337]]}, "run_times": ["melt and quench of 2 cells with the learned potential PET-MAD, 64 runs (168 atoms): 2,604 to 7,128 s each on 4 vCPUs (AMD EPYC, Intel Xeon).", "r²SCAN relaxation, 127 runs (168 atoms): 114 to 1,436 s each on 16 vCPUs (AMD EPYC, Intel Xeon).", "HSE06 single point, 4 runs (168 atoms): 409 to 771 s each on 16 vCPUs (AMD EPYC, Intel Xeon)."]}